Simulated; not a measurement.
{"formula": "CdCl2", "space_group": "R-3m", "property": "relaxed structure and ground state", "method": {"name": "r²SCAN+D3", "program": "dft", "in_general": "The crystal is relaxed with density functional theory in a plane-wave PAW code, using r²SCAN+D3, with spin. That is r²SCAN, a meta-GGA functional, with the D3(BJ) correction for dispersion forces. DFT starts from a learned potential's guess (PET-MAD or PET-OMat) where that lies near the starting structure, and from the starting structure too where the guess goes far. A few collinear magnetic orders are tried wherever a moment survives, and the relaxation keeps the starting symmetry unless such an order lowers it. All this is at 0 K, for perfectly ordered crystals, without zero-point energy, spin–orbit coupling or a Hubbard U. D3 adds an attraction between pairs of atoms, whose strength goes by their elements and their numbers of neighbours. It is used with Becke–Johnson damping and without its three-body term. D4 has one, but its pair terms differ too, since they depend on charges and have other fitted numbers. In the binding between layers, chains or molecules, that difference outweighed the triples in about half of 38 crystals that we compared. For some elements the pairs' strength can change abruptly with the number of neighbours, which put steps of up to 75 meV per atom in the energies of their measured crystals as we scaled the cells. Such steps turned up with Cr, Mn, Fe, Co, Ni, Ge, Mo, Tc, Ru, Pd, In, Sn, W, Re, Tl and Pb, though seldom with some of them."}, "values": {"volume_Å3_per_atom": 24.83, "density_g_per_cm3": 4.09, "formation_energy_eV_per_atom": -1.418, "band_gap_eV": 4.16, "least_direct_gap_eV": 4.38, "magnetic_order": "none"}, "structure": {"cell": {"a": 3.84, "c": 17.501}, "sites": [["Cd", "3a", 0, 0, 0], ["Cl", "6c", 0, 0, 0.2515]], "relaxed_in": "r²SCAN+D3", "starting_structure": "a measured one from the Crystallography Open Database", "before_relaxation": {"space_group": "R-3m", "cell": {"a": 3.853, "c": 17.458}, "sites": [["Cd", "3a", 0, 0, 0], ["Cl", "6c", 0, 0, 0.25]]}}, "measured": ["Measured at an unlisted temperature: a = 3.853 Å and c = 17.458 Å (Zeitschrift für Kristallographie 74, 546, 1930; COD 1011332). Cells that old were often given in kX units, and so may be 0.2% too short. The relaxed volume is 0.4% smaller. In the measured cell, the relaxed fractional coordinates put every atom within 0.03 Å of its measured place."], "notes_on_the_results": {"notes": ["Relaxed CdCl₂: space group R-3m, 3 atoms in the primitive cell, 24.83 Å³ per atom, 4.09 g/cm³", "Neighbours: Cd has 6 Cl at 2.64 Å [CdCl₆ octahedron, angles 87 to 93°]. Cl has 3 Cd at 2.64 Å. The shortest Cd–Cd distance is 3.84 Å.", "The strongest bonds, judged by their lengths, form layers, and the shortest contact between those is Cl–Cl at 3.71 Å.", "Formation energy: −1.418 eV per atom, from hcp Cd (space group P6_3/mmc) and Cl₂ molecules.", "Magnetism: no moments survive from a start with parallel spins.", "Band gap (r²SCAN+D3): 4.16 eV, indirect, from the zone-boundary point k = (0, 0.5, 1) to Γ. The least direct gap is 4.38 eV, at Γ. Here k is in the reciprocal axes of the conventional cell."]}, "run_times": {"this_calculation": ["r²SCAN+D3 single point (3 atoms, 108 k-points, spin-polarised): 7 s on 4 vCPUs (AMD EPYC).", "r²SCAN+D3 relaxation, 2 runs (3 atoms): 9 s (500 k-points, 4 steps) and 15 s (108 k-points, 9 steps) on 4 vCPUs (AMD EPYC).", "r²SCAN+D3 single point with band energies, 2 runs (3 atoms, 196 k-points): 2 s (bands at 9 k-points) and 3 s (bands at 98 k-points) on 4 vCPUs (AMD EPYC).", "s-dftd3, D3 dispersion energies at several volumes (3 atoms): 1 s on 4 vCPUs (Intel Xeon).", "Together these used 2.5 vCPU-minutes."]}}